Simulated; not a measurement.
{"formula": "SrMgCo2Ge2", "space_group": "P-3m1", "property": "plasma frequency and Fermi velocity", "method": {"name": "r²SCAN", "program": "The DFT code and BoltzTraP2 26.3.1", "known_error": "In our tests on 28 metals, its plasma frequencies missed the measured ones by 13% in the median and were mostly too high, most of all in the magnets Fe and FeSn, at 1.7 and 2.6 times the measured."}, "notes": ["BoltzTraP2 interpolated the bands from 796 irreducible k-points. The sums over the Fermi surface are at 300 K, without spin–orbit coupling, averaged over magnetic domains. The plasma frequency is Drude's, unscreened. All electrons are taken to have one mean free path λ, which isn't calculated. Correlations that make electrons heavier are left out.", "These are the figures of the magnetic order that is given, and can change much with that order.", "The remaining notes are on the crystal's structure and ground state.", "r²SCAN puts the magnetic metals Cr, Fe and Co too low in energy beside many of their compounds, so one that has been made can seem unstable, most of all where that element is among its competing phases.", "r²SCAN can give a metal moments that are too large, or that the real one lacks, and can choose the wrong order."], "caution": "The crystal's structure or ground state is in some doubt; see the notes after the results.", "structure": {"cell": {"a": 4.181, "c": 7.297}, "sites": [["Sr", "1a", 0, 0, 0], ["Mg", "1b", 0, 0, 0.5], ["Co", "2d", "1/3", "2/3", 0.3688], ["Ge", "2d", "1/3", "2/3", 0.7019]], "relaxed_in": "r²SCAN", "starting_structure": "a calculated one from the Alexandria database"}, "values": {"plasma_frequency_eV": 3.2, "rms_fermi_velocity_1e5_m_per_s": 3.81, "resistivity_times_mean_free_path_1e-16_ohm_m2": 20.5, "lowest_plasma_frequency_eV": 0.95, "highest_plasma_frequency_eV": 3.86, "resistivity_times_mean_free_path_along_best_axis_1e-16_ohm_m2": 14.4, "resistivity_times_mean_free_path_along_worst_axis_1e-16_ohm_m2": 138}, "ground_state": {"method": "r²SCAN", "program": "dft", "energy_above_hull_meV_per_atom": 67, "magnetic_order": "antiferromagnetic"}, "notes_on_the_results": {"notes": ["The plasma frequency is 3.86 eV in the ab plane and 0.95 along c, with a root mean square of 3.20. On their own k-mesh, these sums have 0.50 states per eV and atom at the Fermi level.", "The resistivity times λ is 14.4 × 10⁻¹⁶ Ω m² in the ab plane and 138 along c, with a harmonic mean of 20.5.", "The remaining notes are on the crystal's structure and ground state.", "In its magnetic order, a distortion strains the crystal by up to 0.4% and shifts atoms by up to 0.02 Å, which is averaged out in the structure that is given."]}, "run_times": {"this_property": ["r²SCAN single point with band energies, 6 runs (12 atoms, 576 k-points, spin-polarised): from 48 s (bands at 112 k-points) to 77 s (bands at 320 k-points) on 16 vCPUs (AMD EPYC), summing to 5.9 min.", "BoltzTraP2, band interpolation and Boltzmann transport, 3 runs (12 atoms, 14 bands): from 6 s (112 irreducible k-points) to 8 s (796 irreducible k-points) on 4 vCPUs (AMD EPYC), summing to 20 s.", "Together these used 96 vCPU-minutes."]}}